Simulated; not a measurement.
{"formula": "BiIn3Se6", "space_group": "P2_1/m", "property": "effective masses", "method": {"name": "r²SCAN+rVV10 without spin–orbit coupling or phonons, as the bare bands' conductivity masses, averaged over each edge's carriers at 300 K", "program": "The DFT code and BoltzTraP2 26.3.1", "known_error": "Without spin–orbit coupling, masses in compounds of Tl, Pb, Bi, Po or At can be far off, and in our tests on two lead chalcogenides were about four times the measured ones or more."}, "notes": ["A carrier's mass is the harmonic mean over directions.", "The distance to the next band is the least at one k-point, among the states within 0.1 eV of the edge.", "Spin–orbit coupling on its heavy atoms can change the masses markedly.", "Coordinates of k are in the reciprocal axes of the conventional cell.", "The remaining notes are on the crystal's structure and ground state.", "Without spin–orbit coupling, the gap in r²SCAN+rVV10 of a compound of Pb, Bi or Po can be far wider than the real one, as it is in PbTe and Bi₂Te₃.", "With spin–orbit coupling a gap in r²SCAN+rVV10 is usually too narrow, so it needn't be nearer the real one than the gap without."], "caution": "The crystal's structure or ground state is in some doubt; see the notes after the results.", "values": {"electron_mass_mₑ": 0.35, "electron_masses_by_direction_mₑ": {"along b": 0.27, "at 14° from the normal to the ab plane": 0.3, "at 14° from a": 0.62}, "electron_density_of_states_mass_mₑ": 0.55, "effective_density_of_conduction_states_at_300_K_per_cm3": 1e+19, "conduction_bottom_at": "near k = (0.05, 0, 0.2)", "distance_to_the_next_conduction_band_eV": 0.3, "hole_mass_mₑ": 1.6, "hole_masses_by_direction_mₑ": {"at 14° from a": 1.1, "along b": 1.9, "at 14° from the normal to the ab plane": 2.7}, "hole_density_of_states_mass_mₑ": 2.3, "effective_density_of_valence_states_at_300_K_per_cm3": 8.9e+19, "valence_top_at": "near k = (0, 0.05, 0)", "distance_to_the_next_valence_band_eV": 0.11}, "structure": {"cell": {"a": 13.11, "b": 4.032, "c": 13.149, "beta": 129.74}, "sites": [["Bi", "2e", 0.094, 0.25, 0.1842], ["In", "2e", 0.2736, 0.25, 0.9852], ["In", "2e", 0.4843, 0.25, 0.6125], ["In", "2e", 0.8822, 0.25, 0.3496], ["Se", "2e", 0.0244, 0.25, 0.7631], ["Se", "2e", 0.1506, 0.25, 0.5423], ["Se", "2e", 0.4872, 0.25, 0.2368], ["Se", "2e", 0.6632, 0.25, 0.5798], ["Se", "2e", 0.6634, 0.25, 0.099], ["Se", "2e", 0.8465, 0.25, 0.9381]], "relaxed_in": "r²SCAN+rVV10", "starting_structure": "a calculated one from the Alexandria database"}, "ground_state": {"method": "r²SCAN+rVV10", "program": "dft", "energy_above_hull_meV_per_atom": 13, "magnetic_order": "none"}, "notes_on_the_results": {"notes": ["The remaining notes are on the crystal's structure and ground state.", "The crystal's relaxation moved far from the starting structure.", "The crystal's strongest bonds, judged by their lengths, formed chains before its relaxation, and now form a three-dimensional network.", "The ground state's band edges weren't searched for again with spin–orbit coupling, so its gap with that may be too wide."]}, "run_times": {"this_property": ["r²SCAN+rVV10 single point with band energies, 6 runs (20 atoms, 18 k-points): from 15 s (bands at 33 k-points) to 83 s (bands at 320 k-points) on 16 vCPUs (AMD EPYC), summing to 6.3 min.", "r²SCAN+rVV10 single point with band energies (20 atoms, 18 k-points, bands at 1 k-point): 17 s on 4 vCPUs (AMD EPYC).", "BoltzTraP2, band interpolation and Boltzmann transport (20 atoms, 9 bands, 738 irreducible k-points): 25 s on 4 vCPUs (AMD EPYC).", "Together these used 1.7 vCPU-hours."]}}